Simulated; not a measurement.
{"material": "amorphous SiO₂/largely crystalline HfO₂ with an oxide layer of 75% Tc and 25% Ba", "family": "dipole layers between amorphous silica and largely crystalline hafnia", "design": {"dopant": "Tc", "codopant": "Ba", "share": 25}, "added_cations_1e14_per_cm2": {"Ba": 1.81, "Tc": 5.44}, "method": "Learned potentials made this structure. NEP89 quenched the two films, and PET-MAD relaxed them, and then, with every mass set to 25 u, melted the middle of the stack at 5000 K, held it at 3200 K for 4.5 ps, cooled it to 1400 K in 9 ps and then to 100 K, and relaxed it. r²SCAN at 500 eV (PAW, Γ point, dipole correction) then relaxed it for up to 12 steps, towards 0.12 eV/Å. Atoms tagged 0 stayed where the potentials put them, and those tagged 2 moved as one body. The undoped stacks' and crystalline oxides' values were calculated beforehand in the DFT code, with the same PAW files. A threshold shift is the vacuum step of a blank, which is the same stack with a layer of HfO₂, less this stack's. In trials with Tc alone, no chain of bonds joined the silica to the hafnia in 8 of 11 cells. The shift of such a cell is that of two separate faces with the oxide between them, and not of a bonded gate stack.", "check_against_measurements": "This method missed its check: for six elements, differences between mean shifts were 0.32 V off, where 0.25 was allowed and predicting no change gives 0.44. That supports a large change's direction, and not its size. The other quantities are unchecked. No measured shift was compared for Ba. No measured shift was compared for Tc.", "limits": "There is no silicon channel, gate metal or fixed charge, and the layer was put at the interface by hand. The potentials have no explicit long-range electrostatics. PET-MAD's energies favour large dipoles more than r²SCAN's do, so it probably exaggerates differences between layers. The slab's free faces can set its gap. The melt's height is fixed by an assumed volume for each oxide, which the added thickness mostly repeats.", "note": "This is one small glass. Its step scatters from glass to glass by 0.6 to 1.2 V, depending on the layer, so only the mean of many is a prediction. A state's shares are as the DFT code divides it among the atoms, and another division would give other shares.", "zero_of_the_shifts": "The blank only adds HfO₂ to HfO₂, which should shift nothing, yet its vacuum step lies 0.26 ± 0.05 V from that of the stack with no layer, for an unknown cause. So the zero of these shifts is unsure by about that much, and those from the blank were mostly more negative than the measured ones.", "r2SCAN": {"vacuum_step_hafnia_less_silica_eV": 1.237, "slab_gap_eV": 1.201, "highest_filled_state_shares": {"O": 0.95, "Si": 0.0, "Hf": 0.05, "Tc": 0.0, "Ba": 0.0}, "lowest_empty_state_shares": {"O": 0.48, "Si": 0.0, "Hf": 0.03, "Tc": 0.49, "Ba": 0.0}, "threshold_shift_V": -2.011, "largest_force_left_eV_per_angstrom": 0.616, "dopants": {"Ba": {"effective_coordination_number": 5.49, "oxygen_bond_angstrom": 2.7, "share_of_its_oxygens_on_Si": 0.0, "share_of_its_oxygens_on_Hf": 0.25}, "Tc": {"effective_coordination_number": 4.06, "oxygen_bond_angstrom": 1.728, "share_of_its_oxygens_on_Si": 0.0, "share_of_its_oxygens_on_Hf": 0.36}}, "Si_O_Si_bridges": 48, "oxygens_on_one_Si": 0, "O_O_bonds": 0}, "structure_from_the_learned_potentials": {"cell_angstrom": [10.5, 10.5, 32.0], "elements": "O O O O O O Si O O O O Si O Si O O O O O O Si Si O O O Si O O Si Si O O Si O O O Si Si O O O Si O Si O Si O O O O O Si Si Si O O Si Si O Si O Si O Si O O O Si O O O Si O O O Hf O O O Hf Hf Hf O O O Hf Hf O O O O O O O O O O O Hf O O Hf O Hf O Hf O O Hf Hf O O Hf O O Hf Hf Hf O O O O O Hf Hf Hf O O O O O O Hf O O O Hf Hf O O Hf Hf O O O Tc O O O O O O Ba Tc O Tc O Tc O O O O Ba O O O O O O Tc Tc O O O O", "tags": "1000110101101101010001000110101111010011010010111001100011011011001000101211222212112122121222211111122121122121211221122221211112122112111222121111111111111111111111111111111", "positions_angstrom": [[0.042, 5.49, 12.627], [0.661, 9.747, 8.278], [6.392, 0.08, 6.013], [7.056, 6.276, 7.903], [9.237, 1.158, 11.93], [6.572, 4.406, 9.74], [3.548, 4.322, 8.525], [1.185, 0.263, 12.664], [1.014, 5.761, 5.655], [1.813, 9.182, 10.691], [6.08, 7.995, 12.8], [2.032, 4.522, 5.954], [4.048, 6.843, 11.742], [6.552, 9.363, 10.046], [0.21, 8.219, 6.16], [8.612, 2.123, 9.573], [8.786, 9.761, 7.003], [3.612, 5.391, 9.71], [6.623, 9.384, 8.428], [3.448, 2.837, 9.172], [7.683, 5.137, 8.834], [4.647, 8.312, 12.019], [4.848, 4.446, 7.556], [6.923, 8.059, 6.078], [3.56, 4.6, 5.302], [10.319, 6.032, 9.598], [4.95, 4.299, 11.755], [0.083, 6.417, 8.067], [1.559, 10.264, 9.527], [8.781, 2.547, 8.028], [7.411, 8.077, 10.601], [2.463, 4.76, 12.026], [1.869, 9.31, 12.313], [3.44, 9.135, 12.755], [0.452, 0.403, 5.9], [0.594, 2.91, 12.112], [10.4, 6.648, 6.457], [6.131, 1.59, 6.581], [0.623, 4.714, 10.139], [8.839, 7.481, 12.684], [1.228, 3.154, 5.505], [0.933, 4.433, 11.719], [7.602, 1.926, 7.14], [0.953, 1.858, 6.466], [0.119, 7.213, 10.658], [5.069, 4.354, 5.949], [8.751, 5.749, 9.86], [5.06, 9.113, 10.655], [7.151, 5.634, 12.05], [2.431, 1.623, 7.076], [10.278, 2.245, 7.52], [0.363, 1.339, 11.757], [8.002, 1.587, 10.958], [3.51, 1.493, 8.268], [5.62, 2.829, 5.629], [5.017, 1.381, 7.734], [7.361, 7.288, 12.04], [6.501, 4.301, 11.35], [8.871, 6.285, 5.97], [3.774, 5.33, 11.316], [0.793, 1.038, 10.216], [7.275, 6.494, 6.312], [7.23, 10.365, 18.411], [10.363, 7.103, 12.264], [2.263, 4.556, 7.566], [8.531, 4.134, 7.896], [7.067, 0.301, 10.668], [10.399, 9.663, 6.833], [6.222, 5.468, 5.557], [3.064, 0.186, 9.077], [0.938, 8.113, 12.934], [7.186, 9.444, 6.892], [0.6, 8.736, 21.658], [4.045, 10.209, 26.685], [0.516, 6.778, 23.167], [9.391, 2.703, 22.49], [9.282, 2.562, 24.684], [7.542, 7.769, 26.64], [7.548, 10.211, 26.688], [5.793, 3.81, 26.268], [5.891, 2.61, 22.499], [7.544, 1.151, 25.163], [8.709, 8.958, 20.395], [7.627, 3.797, 22.788], [4.043, 2.516, 26.635], [5.574, 8.15, 22.555], [4.048, 6.396, 25.162], [9.295, 0.032, 24.874], [3.441, 4.014, 22.095], [4.042, 4.959, 26.693], [0.494, 10.215, 18.954], [2.288, 2.556, 24.683], [0.548, 4.956, 26.698], [9.29, 7.81, 24.682], [5.797, 0.033, 24.871], [9.34, 1.314, 20.914], [1.148, 1.862, 17.436], [3.854, 9.056, 22.579], [0.412, 1.665, 19.499], [7.494, 6.639, 22.905], [7.618, 9.192, 22.816], [5.797, 9.061, 26.26], [5.791, 2.559, 24.68], [2.192, 2.321, 22.508], [7.543, 4.96, 26.697], [9.279, 7.916, 22.578], [10.024, 10.284, 16.318], [0.538, 2.514, 26.638], [9.292, 3.81, 26.272], [2.298, 7.761, 22.568], [5.796, 5.28, 24.878], [4.092, 1.617, 23.021], [7.545, 6.399, 25.168], [1.92, 1.601, 20.702], [2.634, 8.02, 17.171], [2.298, 9.058, 26.26], [0.549, 6.393, 25.165], [0.398, 5.13, 20.64], [5.711, 4.443, 21.348], [2.304, 7.805, 24.676], [7.537, 2.517, 26.64], [4.052, 7.766, 26.633], [9.296, 5.284, 24.885], [0.097, 8.491, 19.732], [4.044, 1.147, 25.16], [7.035, 8.218, 19.264], [0.489, 1.379, 23.114], [2.772, 8.572, 19.845], [0.656, 6.64, 19.147], [0.553, 7.764, 26.632], [3.329, 4.965, 14.962], [2.296, 5.278, 24.875], [9.296, 9.062, 26.265], [0.698, 3.802, 22.25], [4.073, 6.551, 23.072], [0.546, 10.205, 26.691], [7.664, 5.297, 21.352], [7.621, 0.13, 21.359], [7.515, 1.448, 15.982], [2.293, 0.03, 24.872], [0.544, 1.146, 25.165], [2.294, 3.809, 26.268], [3.76, 4.888, 19.447], [5.797, 7.808, 24.676], [2.046, 0.21, 15.343], [0.695, 0.962, 15.999], [6.232, 1.488, 20.949], [0.013, 2.117, 14.883], [3.577, 10.483, 17.996], [7.617, 1.335, 23.041], [6.15, 9.145, 20.78], [8.316, 8.319, 15.194], [8.362, 3.528, 14.42], [4.114, 3.424, 14.92], [8.768, 7.911, 17.922], [7.501, 1.447, 17.702], [8.168, 5.732, 16.082], [8.981, 7.238, 16.285], [5.828, 3.573, 14.599], [0.816, 3.764, 19.278], [3.834, 2.758, 16.46], [6.314, 2.524, 18.179], [1.92, 5.152, 17.369], [9.123, 4.035, 20.802], [9.404, 6.526, 21.137], [9.023, 2.082, 18.219], [5.223, 8.212, 18.237], [0.123, 6.936, 15.937], [7.271, 2.886, 11.74], [4.028, 5.336, 21.062], [3.56, 8.845, 18.339], [2.303, 6.169, 21.213], [7.117, 6.364, 19.7], [3.379, 2.445, 13.756], [4.945, 6.849, 20.897]]}, "structure_after_r2SCAN": {"cell_angstrom": [10.5, 10.5, 32.0], "elements": "O O O O O O Si O O O O Si O Si O O O O O O Si Si O O O Si O O Si Si O O Si O O O Si Si O O O Si O Si O Si O O O O O Si Si Si O O Si Si O Si O Si O Si O O O Si O O O Si O O O Hf O O O Hf Hf Hf O O O Hf Hf O O O O O O O O O O O Hf O O Hf O Hf O Hf O O Hf Hf O O Hf O O Hf Hf Hf O O O O O Hf Hf Hf O O O O O O Hf O O O Hf Hf O O Hf Hf O O O Tc O O O O O O Ba Tc O Tc O Tc O O O O Ba O O O O O O Tc Tc O O O O", "tags": "1000110101101101010001000110101111010011010010111001100011011011001000101211222212112122121222211111122121122121211221122221211112122112111222121111111111111111111111111111111", "positions_angstrom": [[0.086, 5.507, 12.638], [0.661, 9.747, 8.278], [6.392, 0.08, 6.013], [7.056, 6.276, 7.903], [9.26, 1.137, 11.924], [6.589, 4.4, 9.746], [3.548, 4.322, 8.525], [1.193, 0.27, 12.673], [1.014, 5.761, 5.655], [1.789, 9.194, 10.695], [6.094, 8.001, 12.768], [2.032, 4.522, 5.954], [4.04, 6.816, 11.761], [6.553, 9.347, 10.046], [0.21, 8.219, 6.16], [8.64, 2.073, 9.555], [8.786, 9.761, 7.003], [3.625, 5.377, 9.72], [6.623, 9.384, 8.428], [3.448, 2.837, 9.172], [7.683, 5.137, 8.834], [4.653, 8.288, 12.007], [4.848, 4.446, 7.556], [6.923, 8.059, 6.078], [3.56, 4.6, 5.302], [10.33, 6.024, 9.609], [4.992, 4.283, 11.762], [0.083, 6.417, 8.067], [1.562, 10.266, 9.526], [8.781, 2.547, 8.028], [7.42, 8.067, 10.564], [2.488, 4.681, 12.01], [1.883, 9.31, 12.32], [3.454, 9.133, 12.719], [0.452, 0.403, 5.9], [0.586, 2.897, 12.17], [10.4, 6.648, 6.457], [6.131, 1.59, 6.581], [0.608, 4.687, 10.153], [8.847, 7.536, 12.637], [1.228, 3.154, 5.505], [0.936, 4.429, 11.739], [7.602, 1.926, 7.14], [0.953, 1.858, 6.466], [0.14, 7.199, 10.666], [5.069, 4.354, 5.949], [8.76, 5.758, 9.84], [5.057, 9.073, 10.626], [7.166, 5.661, 11.997], [2.431, 1.623, 7.076], [10.278, 2.245, 7.52], [0.388, 1.334, 11.739], [8.01, 1.57, 10.948], [3.51, 1.493, 8.268], [5.62, 2.829, 5.629], [5.017, 1.381, 7.734], [7.376, 7.289, 12.013], [6.551, 4.289, 11.371], [8.871, 6.285, 5.97], [3.801, 5.296, 11.334], [0.816, 1.061, 10.2], [7.275, 6.494, 6.312], [8.363, 9.609, 18.939], [10.369, 7.109, 12.282], [2.263, 4.556, 7.566], [8.531, 4.134, 7.896], [7.08, 0.276, 10.671], [10.399, 9.663, 6.833], [6.222, 5.468, 5.557], [3.064, 0.186, 9.077], [0.957, 8.118, 12.937], [7.186, 9.444, 6.892], [1.856, 7.823, 22.138], [5.249, 9.293, 27.176], [1.741, 5.838, 23.639], [10.582, 1.794, 22.995], [10.485, 1.646, 25.174], [8.745, 6.853, 27.13], [8.751, 9.295, 27.178], [6.996, 2.894, 26.758], [7.1, 1.669, 22.988], [8.748, 0.235, 25.653], [9.972, 8.023, 20.708], [8.813, 2.889, 23.29], [5.247, 1.6, 27.125], [6.794, 7.192, 23.03], [5.251, 5.48, 25.652], [10.498, -0.884, 25.364], [4.502, 3.094, 22.367], [5.246, 4.043, 27.184], [1.593, 9.405, 19.317], [3.491, 1.64, 25.173], [1.752, 4.04, 27.188], [10.493, 6.894, 25.173], [7.0, -0.883, 25.361], [10.539, 0.411, 21.38], [2.287, 1.071, 17.812], [5.078, 8.112, 23.004], [1.559, 0.785, 19.97], [8.644, 5.736, 23.387], [8.928, 8.282, 23.259], [7.001, 8.145, 26.75], [6.994, 1.643, 25.17], [3.372, 1.409, 22.976], [8.746, 4.044, 27.188], [10.514, 6.976, 23.08], [10.973, 9.806, 16.527], [1.742, 1.598, 27.129], [10.495, 2.894, 26.763], [3.534, 6.825, 23.095], [7.0, 4.364, 25.368], [5.284, 0.764, 23.488], [8.748, 5.483, 25.658], [3.051, 0.665, 21.174], [4.141, 6.538, 17.333], [3.502, 8.142, 26.751], [1.752, 5.477, 25.656], [1.564, 4.249, 21.164], [6.849, 3.52, 21.862], [3.507, 6.889, 25.166], [8.741, 1.601, 27.131], [5.255, 6.85, 27.124], [10.5, 4.368, 25.376], [1.442, 7.68, 20.207], [5.248, 0.231, 25.651], [8.268, 7.286, 19.735], [1.674, 0.474, 23.595], [3.802, 7.714, 19.803], [1.73, 5.762, 19.615], [1.757, 6.848, 27.122], [3.816, 4.526, 14.732], [3.5, 4.362, 25.366], [10.499, 8.146, 26.756], [1.878, 2.904, 22.751], [5.259, 5.613, 23.541], [1.75, 9.289, 27.181], [8.831, 4.371, 21.848], [8.858, -0.786, 21.812], [8.375, 0.752, 16.54], [3.496, -0.886, 25.362], [1.747, 0.23, 25.655], [3.498, 2.893, 26.758], [4.966, 4.018, 19.819], [7.001, 6.892, 25.166], [2.819, -0.068, 15.286], [1.609, 0.53, 16.289], [7.443, 0.543, 21.433], [0.83, 1.914, 15.531], [4.608, 9.227, 17.631], [8.826, 0.412, 23.512], [7.411, 8.188, 21.269], [9.71, 7.114, 15.203], [8.888, 2.619, 14.794], [4.726, 3.08, 14.702], [9.619, 7.043, 18.01], [8.551, 0.704, 18.264], [9.437, 4.643, 16.412], [10.157, 6.208, 16.557], [6.433, 3.396, 14.425], [1.964, 2.88, 19.79], [4.52, 2.384, 16.254], [7.42, 1.765, 18.884], [2.916, 4.088, 17.815], [10.3, 3.114, 21.301], [10.558, 5.569, 21.694], [10.128, 1.282, 18.663], [6.477, 7.383, 18.605], [1.341, 6.006, 16.528], [7.299, 2.856, 11.694], [5.198, 4.437, 21.443], [4.765, 7.732, 18.367], [3.512, 5.339, 21.606], [8.354, 5.444, 20.157], [4.136, 2.024, 13.518], [6.159, 5.94, 21.336]]}, "run_times": ["melt and quench of 2 cells with the learned potential PET-MAD, 64 runs (175 atoms): 2,248 to 10,662 s each on 4 vCPUs (AMD EPYC, Intel Xeon).", "r²SCAN relaxation, 127 runs (175 atoms): 218 to 2,602 s each on 16 vCPUs (AMD EPYC, Intel Xeon).", "HSE06 single point, 2 runs (175 atoms): 895 to 1,028 s each on 16 vCPUs (AMD EPYC)."]}